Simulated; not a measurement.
{"material": "AgMg(110) on ZrO₂(−111) (baddeleyite structure)", "family": "metal films on oxides and halides", "design": {"metal": "AgMg(110)", "substrate": "ZrO2(-111)"}, "interface": "AgMg(110) on ZrO₂(−111) (baddeleyite structure)", "metal_structure": "caesium chloride", "model": "A clean film on a clean face, at 0 K. It is strained to a common cell with at least six of its atoms to a layer, and never to a smaller one or a multiple of that, even where the two lattices match, so it usually meets the face at many different sites. The work of adhesion is the work to part them, or twice the metal's surface energy if that is less. The contact angle follows from it by the Young–Dupré equation.", "method": "r²SCAN+rVV10 with PAW at 450 eV, in the DFT code. The learned potential PET-MAD searched for the face's reconstruction and the film's placing, and DFT relaxed the lowest that it found, with the ceramic's lower half held and the film's outer layers rigid. There is no dipole correction. Each material's crystal and surface energy, and an insulator's band edges, were calculated once beforehand, and aren't among this design's timed runs.", "check_against_measurements": {"summary": "The work of adhesion was compared with published wetting, mostly read at second hand (Harding 1970, Ogino 1973, Li 1992, Gladkikh 2015, and others). Nearly all is of liquid drops, whose works were divided by 0.78, the median ratio of the liquids' measured tensions to the calculated surface energies. On 46 pairs, changes were 0.73 J/m² off, against 0.84 for predicting none, but changes of substrate alone were no better than predicting none, and Fe, Co and Ni on silica came out about 1 J/m² too low. So the least change is supported only for a change of metal. A single contact angle, fitted to all pairs, does better, at 0.60. Pairs that reacted in the laboratory were left out, though some are allowed here, such as Ti on MgO. The angle was not scored, and the height and the barrier are unchecked. Three pairs that were found later, on Y₂O₃ and BaTiO₃, were missed by 0.4 to 0.6 J/m², and leave those figures nearly as they are. Only 16 of the listed crystals were compared, so the rest are unchecked, as are films of Sb, Bi and compounds.", "properties": {"work of adhesion": {"bar": "missed, with an error in a change of 0.73 J/m² where at most 0.45 was allowed, and 73% of signs right where 80% were needed", "least_change_taken_as_resolved": "0.8 J/m²"}}, "failed": {"a work of adhesion's change between two substrates": "an error in a change of 0.68 J/m², against a bar of 0.45 and 0.60 for predicting no change"}}, "warnings": ["The film is perfectly ordered, and none of its elements is let gather at a face. Its contact angle is only formal."], "work_of_adhesion_J_per_m2": 0.9, "work_to_part_J_per_m2": 0.9, "work_to_part_before_sides_relax_J_per_m2": 1.41, "work_to_part_by_PET_MAD_J_per_m2": 0.7, "given_back_as_sides_relax_J_per_m2": {"film": 0.15, "ceramic": 0.37}, "contact_angle_degrees": 100, "metal_surface_energy_J_per_m2": 1.09, "ceramic_surface_energy_mean_of_both_faces_J_per_m2": 1.38, "first_layer_above_highest_ceramic_atom_angstrom": 1.78, "first_layer_to_nearest_ceramic_atom": {"Ag–O": {"least_angstrom": 2.58, "mean_angstrom": 3.11, "film_atoms": 6, "film_atoms_near_the_least": 2, "near_means_within_angstrom": 0.35}, "Ag–Zr": {"least_angstrom": 3.25, "mean_angstrom": 3.59, "film_atoms": 6, "film_atoms_near_the_least": 3, "near_means_within_angstrom": 0.35}, "Mg–O": {"least_angstrom": 1.95, "mean_angstrom": 2.46, "film_atoms": 6, "film_atoms_near_the_least": 4, "near_means_within_angstrom": 0.35}, "Mg–Zr": {"least_angstrom": 3.06, "mean_angstrom": 3.23, "film_atoms": 6, "film_atoms_near_the_least": 6, "near_means_within_angstrom": 0.35}}, "in_the_top_angstrom_of_a_cell_of_the_bare_face": "4 O and 1 Zr", "area_angstrom2": 88.7, "film_principal_strains": [0.0282, -0.0594], "angle_as_laid_between_film_shortest_in_plane_bond_and_face_shortest_repeat_degrees": 51.7, "k_mesh": [4, 2, 1], "electron_barrier_with_HSE06_edges_eV": 1.06, "ceramic_HSE06_gap_on_its_mesh_eV": 5.23, "barrier_range_over_the_middle_atoms_eV": 0.77, "barrier_definition": "The bulk's HSE06 conduction edge, lined up on the electrostatic potential at the slab's middle atoms, less the slab's r²SCAN+rVV10 Fermi level. The range is the span of those atoms' line-ups. That span is between single sites of a thin, relaxed slab, and isn't the mean's error. In 173 test designs the innermost atoms alone moved the mean by at most about 0.25 eV.", "bulk_HSE06_and_r2SCAN_edges_seconds_on_16_CPUs": 103, "crystals": ["ZrO₂ is indexed in P21/c, with a = 5.131 Å, b = 5.232 Å, c = 5.290 Å, β = 99.2°, as DFT relaxed it.", "AgMg is indexed in Pm-3m, with a = 3.288 Å, as DFT relaxed it. It started from the Crystallography Open Database's entry 1509456, which PET-MAD relaxed first."], "structure_relaxed_by_PET_MAD": {"cell_angstrom": [[6.755, 0.0, 0.0], [-0.245, 13.131, 0.0], [0.0, 0.0, 28.768]], "elements": ["O", "O", "O", "O", "O", "O", "Zr", "Zr", "O", "O", "Zr", "Zr", "Zr", "Zr", "O", "O", "Zr", "Zr", "O", "O", "O", "O", "O", "O", "O", "O", "O", "O", "O", "O", "Zr", "Zr", "O", "O", "Zr", "Zr", "Zr", "Zr", "O", "O", "Zr", "Zr", "O", "O", "O", "O", "O", "O", "O", "O", "O", "O", "O", "O", "Zr", "Zr", "O", "O", "Zr", "Zr", "Zr", "Zr", "O", "O", "Zr", "Zr", "O", "O", "O", "O", "O", "O", "Mg", "Mg", "Mg", "Mg", "Mg", "Mg", "Ag", "Ag", "Ag", "Ag", "Ag", "Ag", "Mg", "Mg", "Mg", "Mg", "Mg", "Mg", "Ag", "Ag", "Ag", "Ag", "Ag", "Ag", "Mg", "Mg", "Mg", "Mg", "Mg", "Mg", "Ag", "Ag", "Ag", "Ag", "Ag", "Ag", "Mg", "Mg", "Mg", "Mg", "Mg", "Mg", "Ag", "Ag", "Ag", "Ag", "Ag", "Ag"], "positions_angstrom": [[1.728, 1.572, 5.5], [4.982, 8.137, 5.5], [4.702, 2.448, 5.938], [1.202, 9.013, 5.938], [3.224, 5.801, 6.017], [6.479, 12.367, 6.017], [6.711, 1.498, 6.373], [3.211, 8.064, 6.373], [0.113, 3.634, 6.358], [3.368, 10.199, 6.358], [4.855, 4.407, 6.643], [1.355, 10.973, 6.643], [1.436, 5.115, 6.913], [4.691, 11.681, 6.913], [6.225, 6.0, 6.698], [2.725, 12.566, 6.698], [3.099, 1.501, 6.938], [6.354, 8.067, 6.938], [2.896, 3.671, 7.44], [6.15, 10.236, 7.44], [5.1, 0.525, 7.634], [1.6, 7.091, 7.634], [1.13, 1.45, 7.989], [4.385, 8.015, 7.989], [5.102, 4.09, 8.623], [1.602, 10.656, 8.623], [1.15, 4.805, 9.0], [4.405, 11.371, 9.0], [3.37, 1.708, 9.226], [-0.13, 8.273, 9.226], [3.125, 3.917, 9.546], [6.38, 10.483, 9.546], [3.343, 5.962, 9.634], [-0.157, 12.528, 9.634], [4.875, 0.29, 9.808], [1.375, 6.855, 9.808], [1.389, 0.954, 9.969], [4.644, 7.52, 9.969], [6.179, 1.866, 10.169], [2.681, 8.416, 10.173], [6.392, 3.902, 10.229], [2.878, 10.459, 10.233], [6.18, 6.117, 10.605], [2.673, 12.657, 10.576], [1.628, 2.995, 10.809], [4.873, 9.562, 10.825], [4.419, 3.79, 11.166], [0.941, 10.329, 11.165], [1.644, 6.345, 11.864], [4.858, 12.947, 11.817], [1.162, 0.658, 12.149], [4.426, 7.294, 12.204], [6.666, 4.144, 12.372], [3.116, 10.703, 12.422], [6.427, 6.326, 12.78], [2.916, 12.907, 12.742], [3.279, 1.818, 12.913], [6.575, 8.376, 13.034], [1.292, 2.648, 12.904], [4.586, 9.286, 12.945], [4.666, 3.34, 13.106], [1.151, 10.002, 13.169], [2.556, 4.186, 13.614], [5.931, 10.808, 13.282], [2.957, 6.294, 13.415], [6.118, 12.901, 13.392], [6.136, 1.932, 13.517], [2.597, 8.483, 13.742], [4.85, 5.312, 13.747], [1.362, 12.036, 13.935], [1.023, 6.234, 14.444], [4.253, 12.793, 14.33], [8.213, 12.596, 15.91], [8.326, 7.956, 15.583], [8.159, 17.55, 15.562], [4.71, 12.651, 16.217], [4.871, 8.386, 16.321], [4.751, 17.023, 16.404], [6.767, 15.001, 16.12], [6.779, 10.262, 16.358], [6.438, 6.173, 16.652], [9.605, 15.07, 16.269], [9.724, 10.3, 16.483], [10.206, 6.169, 16.641], [8.14, 14.845, 18.627], [8.21, 10.488, 18.715], [8.336, 6.134, 18.654], [4.789, 14.837, 18.532], [4.863, 10.529, 18.603], [4.959, 6.076, 18.833], [6.548, 12.663, 18.31], [6.601, 8.296, 18.618], [6.537, 17.035, 18.511], [9.796, 12.685, 18.398], [9.96, 8.309, 18.664], [9.736, 17.056, 18.585], [8.197, 12.67, 20.943], [8.278, 8.293, 20.943], [8.115, 17.047, 20.943], [4.819, 12.67, 20.943], [4.901, 8.293, 20.943], [4.738, 17.047, 20.943], [6.467, 14.859, 20.943], [6.549, 10.482, 20.943], [6.631, 6.105, 20.943], [9.844, 14.859, 20.943], [9.926, 10.482, 20.943], [10.008, 6.105, 20.943], [8.156, 14.859, 23.268], [8.238, 10.482, 23.268], [8.319, 6.105, 23.268], [4.779, 14.859, 23.268], [4.86, 10.482, 23.268], [4.942, 6.105, 23.268], [6.508, 12.67, 23.268], [6.59, 8.293, 23.268], [6.426, 17.047, 23.268], [9.885, 12.67, 23.268], [9.967, 8.293, 23.268], [9.804, 17.047, 23.268]]}, "structure_relaxed_by_DFT": {"cell_angstrom": [[6.755, 0.0, 0.0], [-0.245, 13.131, 0.0], [0.0, 0.0, 28.768]], "elements": ["O", "O", "O", "O", "O", "O", "Zr", "Zr", "O", "O", "Zr", "Zr", "Zr", "Zr", "O", "O", "Zr", "Zr", "O", "O", "O", "O", "O", "O", "O", "O", "O", "O", "O", "O", "Zr", "Zr", "O", "O", "Zr", "Zr", "Zr", "Zr", "O", "O", "Zr", "Zr", "O", "O", "O", "O", "O", "O", "O", "O", "O", "O", "O", "O", "Zr", "Zr", "O", "O", "Zr", "Zr", "Zr", "Zr", "O", "O", "Zr", "Zr", "O", "O", "O", "O", "O", "O", "Mg", "Mg", "Mg", "Mg", "Mg", "Mg", "Ag", "Ag", "Ag", "Ag", "Ag", "Ag", "Mg", "Mg", "Mg", "Mg", "Mg", "Mg", "Ag", "Ag", "Ag", "Ag", "Ag", "Ag", "Mg", "Mg", "Mg", "Mg", "Mg", "Mg", "Ag", "Ag", "Ag", "Ag", "Ag", "Ag", "Mg", "Mg", "Mg", "Mg", "Mg", "Mg", "Ag", "Ag", "Ag", "Ag", "Ag", "Ag"], "positions_angstrom": [[1.728, 1.572, 5.5], [4.982, 8.137, 5.5], [4.702, 2.448, 5.938], [1.202, 9.013, 5.938], [3.224, 5.801, 6.017], [6.479, 12.367, 6.017], [6.711, 1.498, 6.373], [3.211, 8.064, 6.373], [0.113, 3.634, 6.358], [3.368, 10.199, 6.358], [4.855, 4.407, 6.643], [1.355, 10.973, 6.643], [1.436, 5.115, 6.913], [4.691, 11.681, 6.913], [6.225, 6.0, 6.698], [2.725, 12.566, 6.698], [3.099, 1.501, 6.938], [6.354, 8.067, 6.938], [2.896, 3.671, 7.44], [6.15, 10.236, 7.44], [5.1, 0.525, 7.634], [1.6, 7.091, 7.634], [1.13, 1.45, 7.989], [4.385, 8.015, 7.989], [5.102, 4.09, 8.623], [1.602, 10.656, 8.623], [1.15, 4.805, 9.0], [4.405, 11.371, 9.0], [3.37, 1.708, 9.226], [-0.13, 8.273, 9.226], [3.125, 3.917, 9.546], [6.38, 10.483, 9.546], [3.343, 5.962, 9.634], [-0.157, 12.528, 9.634], [4.875, 0.29, 9.808], [1.375, 6.855, 9.808], [1.389, 0.954, 9.969], [4.644, 7.52, 9.969], [6.172, 1.867, 10.147], [2.67, 8.417, 10.145], [6.384, 3.903, 10.247], [2.884, 10.458, 10.25], [6.163, 6.111, 10.579], [2.665, 12.653, 10.546], [1.614, 2.994, 10.778], [4.863, 9.559, 10.787], [4.412, 3.789, 11.149], [0.939, 10.342, 11.144], [1.634, 6.32, 11.821], [4.856, 12.907, 11.771], [1.171, 0.648, 12.126], [4.418, 7.299, 12.194], [6.661, 4.131, 12.362], [3.115, 10.68, 12.41], [6.418, 6.318, 12.78], [2.918, 12.894, 12.736], [3.286, 1.811, 12.84], [6.583, 8.372, 12.956], [1.292, 2.645, 12.904], [4.592, 9.271, 12.976], [4.672, 3.307, 13.112], [1.151, 9.978, 13.158], [2.543, 4.168, 13.605], [5.929, 10.8, 13.246], [2.949, 6.27, 13.381], [6.124, 12.875, 13.344], [6.13, 1.896, 13.446], [2.577, 8.463, 13.709], [4.836, 5.299, 13.71], [1.362, 12.017, 13.914], [1.002, 6.234, 14.404], [4.263, 12.795, 14.282], [8.185, 12.591, 15.91], [8.352, 7.954, 15.555], [8.157, 17.54, 15.557], [4.682, 12.676, 16.181], [4.856, 8.402, 16.242], [4.735, 17.035, 16.344], [6.754, 15.027, 16.117], [6.785, 10.24, 16.34], [6.424, 6.192, 16.608], [9.6, 15.05, 16.304], [9.723, 10.336, 16.479], [10.2, 6.178, 16.589], [8.116, 14.831, 18.625], [8.194, 10.488, 18.693], [8.327, 6.159, 18.616], [4.783, 14.86, 18.502], [4.859, 10.535, 18.571], [4.953, 6.056, 18.795], [6.524, 12.667, 18.304], [6.562, 8.296, 18.587], [6.559, 17.048, 18.433], [9.802, 12.692, 18.424], [9.973, 8.315, 18.618], [9.701, 17.057, 18.534], [8.185, 12.673, 20.907], [8.267, 8.296, 20.907], [8.103, 17.05, 20.907], [4.808, 12.673, 20.907], [4.89, 8.296, 20.907], [4.726, 17.05, 20.907], [6.456, 14.862, 20.907], [6.537, 10.484, 20.907], [6.619, 6.107, 20.907], [9.833, 14.862, 20.907], [9.915, 10.484, 20.907], [9.996, 6.107, 20.907], [8.144, 14.862, 23.231], [8.226, 10.484, 23.231], [8.308, 6.107, 23.231], [4.767, 14.862, 23.231], [4.849, 10.484, 23.231], [4.93, 6.107, 23.231], [6.496, 12.673, 23.231], [6.578, 8.296, 23.231], [6.415, 17.05, 23.231], [9.874, 12.673, 23.231], [9.956, 8.296, 23.231], [9.792, 17.05, 23.231]]}, "run_times": ["search of a film's placings with PET-MAD (120 atoms): 151 s on 16 vCPUs (AMD EPYC).", "r²SCAN+rVV10 relaxation of a slab, 5 runs (48 to 120 atoms): 27 to 264 s each on 16 vCPUs (AMD EPYC).", "r²SCAN+rVV10 levels of a slab (120 atoms): 98 s on 16 vCPUs (AMD EPYC)."]}